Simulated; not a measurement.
{"formula": "BaAlF5", "space_group": "P2_12_12_1", "property": "second-order optical susceptibility", "method": {"name": "r²SCAN perturbation theory to third order, for the electrons at low frequency with the ions held", "program": "The DFT code, with our own scripts for the figures over directions", "known_error": "In our tests on 17 crystals with gaps over 1.5 eV in r²SCAN, a main entry was typically 15% from the one measured with infrared light and at worst 3 times it, in NaNO₂, and small entries were far rougher."}, "notes": ["The response has local fields but no excitons, and keeps r²SCAN's own gap, which is about 8.7 eV on its k-mesh, though a mesh can miss the band edges.", "d is half of χ⁽²⁾, in Voigt's notation with x, y and z along a, b and c. Symmetry, and Kleinman's at low frequency, gives the entries that aren't listed, and all change sign in the inverted crystal.", "A powder's d is Kurtz and Perry's root mean square over orientations, which ignores phase matching. The largest d is a size, without its sign.", "Miller's ratio is the powder's d over the cube of the mean linear susceptibility.", "The remaining notes are on the crystal's structure and ground state.", "The gap of a halide in r²SCAN is typically 25 to 35% too narrow, by our tests."], "structure": {"cell": {"a": 4.873, "b": 5.625, "c": 13.695}, "sites": [["Ba", "4a", 0.2272, 0.1592, 0.3422], ["Al", "4a", 0.1787, 0.1492, 0.0841], ["F", "4a", 0.0269, 0.8444, 0.4988], ["F", "4a", 0.0495, 0.8999, 0.0197], ["F", "4a", 0.1074, 0.6492, 0.3318], ["F", "4a", 0.15, 0.0484, 0.667], ["F", "4a", 0.2008, 0.5954, 0.6483]], "relaxed_in": "r²SCAN", "starting_structure": "a measured one from the Crystallography Open Database"}, "values": {"powder_d_pm_per_V": 0.11, "largest_d_with_pump_and_harmonic_polarised_alike_pm_per_V": 0.16, "light_polarised_for_that_d": "at θ = 55° from z and φ = 45° from x", "d_pm_per_V": {"d14": -0.14}, "refractive_indices_for_light_polarised": {"along a": 1.479, "along b": 1.489, "along c": 1.494}, "miller_ratio_pm_per_V": 0.065}, "ground_state": {"method": "r²SCAN", "program": "dft", "energy_above_hull_meV_per_atom": 0, "magnetic_order": "none"}, "run_times": {"this_property": ["r²SCAN DFPT Raman tensors and χ⁽²⁾ with their ground state (28 atoms, 24 k-points, 40-point k-mesh for the density and further k-points of its own for the field's response): 67 s on 16 vCPUs (AMD EPYC)."]}}